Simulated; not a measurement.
{"material": "amorphous SiO₂/largely crystalline HfO₂ with an oxide layer of 75% V and 25% Be", "family": "dipole layers between amorphous silica and largely crystalline hafnia", "design": {"dopant": "Be", "codopant": "V", "share": 75}, "added_cations_1e14_per_cm2": {"Be": 1.81, "V": 5.44}, "method": "Learned potentials made this structure. NEP89 quenched the two films, and PET-MAD relaxed them, and then, with every mass set to 25 u, melted the middle of the stack at 5000 K, held it at 3200 K for 4.5 ps, cooled it to 1400 K in 9 ps and then to 100 K, and relaxed it. r²SCAN at 500 eV (PAW, Γ point, dipole correction) then relaxed it for up to 12 steps, towards 0.12 eV/Å. Atoms tagged 0 stayed where the potentials put them, and those tagged 2 moved as one body. The undoped stacks' and crystalline oxides' values were calculated beforehand in the DFT code, with the same PAW files. A threshold shift is the vacuum step of a blank, which is the same stack with a layer of HfO₂, less this stack's.", "check_against_measurements": "This method missed its check: for six elements, differences between mean shifts were 0.32 V off, where 0.25 was allowed and predicting no change gives 0.44. That supports a large change's direction, and not its size. The other quantities are unchecked. No measured shift was compared for Be. No measured shift was compared for V.", "limits": "There is no silicon channel, gate metal or fixed charge, and the layer was put at the interface by hand. The potentials have no explicit long-range electrostatics. PET-MAD's energies favour large dipoles more than r²SCAN's do, so it probably exaggerates differences between layers. The slab's free faces can set its gap. The melt's height is fixed by an assumed volume for each oxide, which the added thickness mostly repeats.", "note": "This is one small glass. Its step scatters from glass to glass by 0.6 to 1.2 V, depending on the layer, so only the mean of many is a prediction. A state's shares are as the DFT code divides it among the atoms, and another division would give other shares.", "zero_of_the_shifts": "The blank only adds HfO₂ to HfO₂, which should shift nothing, yet its vacuum step lies 0.26 ± 0.05 V from that of the stack with no layer, for an unknown cause. So the zero of these shifts is unsure by about that much, and those from the blank were mostly more negative than the measured ones.", "threshold_shift_of_all_cells_V": {"mean": 0.0, "standard_error": 0.072, "cells": 127, "mean_from_the_stack_with_no_layer": 0.265}, "r2SCAN": {"vacuum_step_hafnia_less_silica_eV": -1.55, "slab_gap_eV": 2.558, "highest_filled_state_shares": {"O": 0.94, "Si": 0.02, "Hf": 0.01, "V": 0.01, "Be": 0.02}, "lowest_empty_state_shares": {"O": 0.25, "Si": 0.0, "Hf": 0.02, "V": 0.72, "Be": 0.0}, "threshold_shift_V": 0.584, "largest_force_left_eV_per_angstrom": 0.101, "dopants": {"Be": {"effective_coordination_number": 3.42, "oxygen_bond_angstrom": 1.581, "share_of_its_oxygens_on_Si": 0.14, "share_of_its_oxygens_on_Hf": 0.57}, "V": {"effective_coordination_number": 3.77, "oxygen_bond_angstrom": 1.702, "share_of_its_oxygens_on_Si": 0.2, "share_of_its_oxygens_on_Hf": 0.4}}, "Si_O_Si_bridges": 45, "oxygens_on_one_Si": 6, "O_O_bonds": 0}, "HSE06_on_that_structure": {"vacuum_step_hafnia_less_silica_eV": -1.63, "slab_gap_eV": 3.788}, "structure_from_the_learned_potentials": {"cell_angstrom": [10.5, 10.5, 29.0], "elements": "O Si Si Si O O O Si O O O O O O O Si O O Si Si O O Si O O Si O O Si O Si O Si O Si O O O Si O O O O O Si Si O O O Si O O O O Si O O Si O O O O O Si O Si O Si Si Si O O O O Hf O O O Hf Hf O Hf O Hf Hf O O Hf O O O O Hf O O O O Hf Hf O O O Hf O O Hf O O O O Hf O Hf Hf O O Hf Hf Hf O O O O O O O O O Hf O O Hf Hf Hf Hf O O O O Hf O O O O V V O Be O O V O O O O V O V O Be O O O O O O V O O", "tags": "0001010110010101001110110111000101111000000100001001010101111010110001011212121111122222121211121222222211212221121212112122121111212212112221111111111111111111111111111", "positions_angstrom": [[7.743, 0.365, 5.403], [9.655, 6.299, 8.022], [7.18, 1.645, 6.278], [8.732, 6.055, 10.926], [1.966, 5.513, 5.605], [4.864, 3.134, 14.439], [10.245, 7.582, 7.237], [2.361, 9.472, 10.201], [2.196, 0.564, 10.57], [6.762, 8.245, 5.208], [7.498, 1.3, 7.856], [10.195, 0.449, 10.826], [8.402, 5.485, 7.371], [5.024, 7.128, 12.136], [0.429, 5.288, 7.943], [9.716, 0.836, 12.338], [3.124, 0.401, 6.629], [3.268, 7.054, 7.367], [10.327, 0.825, 15.192], [2.654, 4.778, 11.009], [7.07, 5.871, 11.099], [9.973, 4.476, 5.651], [5.387, 6.012, 11.031], [4.652, 8.256, 16.044], [5.882, 6.712, 7.196], [0.847, 7.318, 11.842], [9.711, 7.017, 11.844], [7.196, 10.316, 9.984], [1.796, 0.036, 7.499], [5.55, 1.588, 6.078], [4.544, 6.226, 7.954], [1.184, 8.632, 10.947], [3.195, 3.532, 8.046], [9.072, 6.669, 9.464], [0.07, 3.527, 11.477], [9.859, 2.455, 12.441], [7.991, 5.727, 18.589], [1.057, 1.199, 8.394], [6.973, 10.341, 8.405], [4.412, 6.795, 5.069], [4.245, 4.676, 7.572], [9.366, 8.758, 5.217], [4.045, 2.17, 8.154], [7.433, 2.529, 14.125], [7.913, 9.271, 5.798], [8.308, 4.665, 5.974], [7.144, 5.593, 5.17], [2.264, 9.379, 8.545], [0.414, 2.796, 10.087], [2.872, 6.86, 5.79], [5.365, 10.351, 8.047], [4.911, 6.425, 9.525], [7.734, 9.245, 7.446], [3.782, 8.999, 10.791], [6.051, 6.814, 5.584], [1.901, 6.243, 11.135], [7.751, 3.126, 5.948], [6.872, 0.179, 11.534], [10.49, 0.276, 13.644], [6.017, 9.457, 12.097], [1.146, 7.526, 13.445], [1.903, 3.441, 7.034], [9.432, 4.62, 11.155], [0.908, 4.65, 6.511], [2.71, 4.091, 9.525], [4.617, 8.681, 12.144], [0.64, 10.018, 6.528], [0.274, 8.526, 6.037], [4.538, 0.976, 7.196], [0.835, 1.259, 9.98], [1.712, 7.989, 5.399], [8.217, 0.261, 12.401], [6.031, 7.608, 20.239], [2.171, 5.745, 22.11], [10.098, 2.11, 19.78], [10.144, 2.25, 21.903], [4.46, 5.598, 15.484], [2.172, 9.246, 22.113], [4.749, 2.271, 19.813], [4.51, 5.747, 19.802], [0.737, 9.245, 18.203], [9.686, 5.693, 19.853], [0.772, 0.416, 20.29], [3.637, 9.244, 23.51], [6.302, 0.501, 22.408], [7.417, 2.253, 22.111], [4.889, 5.751, 21.926], [6.302, 7.499, 22.408], [1.154, 0.498, 16.048], [4.932, 0.498, 23.883], [0.542, 5.775, 18.415], [7.748, 4.001, 23.927], [9.981, 9.26, 19.816], [3.491, 3.859, 19.844], [0.788, 3.954, 20.228], [7.414, 9.251, 22.113], [1.6, 7.218, 16.289], [3.637, 2.244, 23.51], [8.894, 2.25, 23.491], [10.186, 7.5, 23.858], [7.746, 0.502, 23.926], [10.143, 5.749, 21.903], [3.636, 5.745, 23.508], [4.889, 9.25, 21.927], [5.439, 6.501, 18.086], [2.021, 0.308, 17.812], [2.489, 7.494, 23.926], [8.764, 7.594, 19.99], [2.489, 3.995, 23.926], [4.933, 7.496, 23.883], [1.057, 0.495, 22.391], [8.653, 1.97, 18.255], [1.912, 7.428, 18.546], [1.057, 3.994, 22.388], [6.01, 0.433, 20.309], [2.489, 0.494, 23.931], [7.528, 3.705, 18.383], [8.894, 5.748, 23.49], [1.902, 4.104, 18.46], [1.165, 2.113, 18.39], [10.188, 3.996, 23.859], [0.789, 7.565, 20.261], [10.185, 0.499, 23.859], [4.933, 3.998, 23.884], [8.457, 9.22, 17.996], [4.89, 2.251, 21.927], [6.269, 4.139, 16.705], [5.802, 9.421, 18.18], [4.532, 9.272, 19.836], [3.45, 7.501, 20.106], [2.172, 2.243, 22.112], [7.263, 7.561, 18.577], [1.057, 7.496, 22.388], [8.893, 9.249, 23.491], [7.336, 0.45, 18.677], [7.416, 5.75, 22.111], [3.736, 0.128, 16.417], [8.826, 3.819, 19.975], [7.747, 7.499, 23.925], [6.302, 4.0, 22.409], [10.142, 9.249, 21.903], [3.7, 3.331, 17.134], [3.57, 0.683, 19.376], [1.249, 4.056, 16.498], [5.429, 6.828, 16.361], [10.252, 4.028, 15.79], [9.046, 4.124, 16.912], [9.108, 9.318, 16.511], [7.046, 7.2, 16.315], [9.736, 8.154, 15.655], [6.023, 2.03, 13.659], [10.154, 2.46, 15.065], [3.149, 1.107, 13.924], [3.861, 9.075, 13.526], [3.263, 8.996, 18.15], [3.989, 10.49, 14.63], [4.266, 4.842, 11.438], [0.464, 7.167, 15.077], [10.271, 5.556, 14.84], [4.465, 9.386, 17.136], [6.125, 2.085, 18.354], [9.044, 0.187, 15.916], [6.066, 1.572, 11.909], [6.032, 4.112, 20.066], [5.682, 0.512, 14.516], [3.073, 5.778, 18.314], [4.77, 3.952, 15.998], [1.586, 3.952, 11.972], [8.726, 0.363, 20.109]]}, "structure_after_r2SCAN": {"cell_angstrom": [10.5, 10.5, 29.0], "elements": "O Si Si Si O O O Si O O O O O O O Si O O Si Si O O Si O O Si O O Si O Si O Si O Si O O O Si O O O O O Si Si O O O Si O O O O Si O O Si O O O O O Si O Si O Si Si Si O O O O Hf O O O Hf Hf O Hf O Hf Hf O O Hf O O O O Hf O O O O Hf Hf O O O Hf O O Hf O O O O Hf O Hf Hf O O Hf Hf Hf O O O O O O O O O Hf O O Hf Hf Hf Hf O O O O Hf O O O O V V O Be O O V O O O O V O V O Be O O O O O O V O O", "tags": "0001010110010101001110110111000101111000000100001001010101111010110001011212121111122222121211121222222211212221121212112122121111212212112221111111111111111111111111111", "positions_angstrom": [[7.743, 0.365, 5.403], [9.655, 6.299, 8.022], [7.18, 1.645, 6.278], [8.728, 6.03, 10.944], [1.966, 5.513, 5.605], [5.053, 3.169, 14.14], [10.245, 7.582, 7.237], [2.366, 9.487, 10.19], [2.187, 0.574, 10.579], [6.762, 8.245, 5.208], [7.498, 1.3, 7.856], [10.172, 0.422, 10.721], [8.402, 5.485, 7.371], [4.983, 7.143, 12.131], [0.429, 5.288, 7.943], [9.779, 0.743, 12.268], [3.124, 0.401, 6.629], [3.268, 7.054, 7.367], [10.541, 0.556, 15.04], [2.648, 4.756, 10.988], [7.06, 5.893, 11.121], [9.973, 4.476, 5.651], [5.37, 6.024, 11.034], [4.88, 8.195, 15.767], [5.882, 6.712, 7.196], [0.873, 7.277, 11.751], [9.741, 6.994, 11.83], [7.274, 10.24, 9.958], [1.796, 0.036, 7.499], [5.55, 1.588, 6.078], [4.544, 6.226, 7.954], [1.194, 8.628, 10.921], [3.195, 3.532, 8.046], [9.083, 6.623, 9.477], [0.065, 3.505, 11.491], [9.905, 2.364, 12.414], [8.164, 5.475, 18.356], [1.057, 1.199, 8.394], [6.973, 10.341, 8.405], [4.412, 6.795, 5.069], [4.245, 4.676, 7.572], [9.366, 8.758, 5.217], [4.045, 2.17, 8.154], [7.623, 2.445, 14.067], [7.913, 9.271, 5.798], [8.308, 4.665, 5.974], [7.144, 5.593, 5.17], [2.264, 9.379, 8.545], [0.411, 2.806, 10.086], [2.872, 6.86, 5.79], [5.365, 10.351, 8.047], [4.908, 6.43, 9.524], [7.734, 9.245, 7.446], [3.804, 9.016, 10.732], [6.051, 6.814, 5.584], [1.874, 6.21, 10.986], [7.751, 3.126, 5.948], [6.963, 0.106, 11.497], [10.658, 0.101, 13.461], [6.048, 9.43, 12.052], [1.299, 7.404, 13.327], [1.903, 3.441, 7.034], [9.392, 4.581, 11.22], [0.908, 4.65, 6.511], [2.718, 4.035, 9.532], [4.622, 8.708, 12.094], [0.64, 10.018, 6.528], [0.274, 8.526, 6.037], [4.538, 0.976, 7.196], [0.837, 1.27, 9.966], [1.712, 7.989, 5.399], [8.292, 0.139, 12.397], [6.23, 7.337, 19.998], [2.381, 5.483, 21.86], [10.29, 1.869, 19.529], [10.354, 1.988, 21.654], [4.638, 5.526, 15.278], [2.382, 8.984, 21.863], [4.962, 2.013, 19.573], [4.722, 5.509, 19.554], [0.916, 8.948, 17.977], [9.881, 5.439, 19.614], [1.002, 0.15, 19.994], [3.847, 8.982, 23.261], [6.512, 0.24, 22.159], [7.627, 1.991, 21.862], [5.099, 5.489, 21.677], [6.512, 7.238, 22.159], [1.363, 0.164, 15.875], [5.142, 0.236, 23.634], [0.737, 5.528, 18.185], [7.958, 3.74, 23.678], [10.166, 8.988, 19.577], [3.703, 3.588, 19.582], [0.987, 3.707, 19.988], [7.624, 8.989, 21.864], [1.808, 6.955, 16.09], [3.847, 1.982, 23.261], [9.104, 1.988, 23.242], [10.396, 7.238, 23.608], [7.956, 0.241, 23.676], [10.353, 5.487, 21.654], [3.846, 5.483, 23.259], [5.099, 8.988, 21.678], [5.573, 6.388, 17.818], [2.182, 0.048, 17.692], [2.699, 7.232, 23.677], [8.954, 7.33, 19.763], [2.699, 3.733, 23.677], [5.143, 7.234, 23.634], [1.267, 0.233, 22.142], [8.857, 1.725, 18.01], [2.116, 7.173, 18.318], [1.267, 3.733, 22.139], [6.234, 0.189, 20.067], [2.699, 0.232, 23.682], [7.725, 3.456, 18.13], [9.104, 5.487, 23.241], [2.104, 3.864, 18.223], [1.352, 1.892, 18.14], [10.398, 3.734, 23.61], [0.983, 7.301, 20.029], [10.395, 0.238, 23.609], [5.143, 3.736, 23.635], [8.66, 8.968, 17.795], [5.1, 1.99, 21.678], [6.446, 3.982, 16.49], [5.998, 9.21, 17.951], [4.74, 9.009, 19.603], [3.653, 7.243, 19.888], [2.382, 1.982, 21.863], [7.466, 7.305, 18.335], [1.267, 7.234, 22.139], [9.103, 8.987, 23.242], [7.547, 0.211, 18.436], [7.626, 5.488, 21.862], [3.926, 0.043, 16.364], [9.021, 3.565, 19.729], [7.957, 7.237, 23.676], [6.512, 3.738, 22.16], [10.352, 8.988, 21.654], [3.899, 3.161, 16.847], [3.77, 0.424, 19.203], [1.472, 3.877, 16.257], [5.628, 6.754, 16.104], [10.47, 3.796, 15.574], [9.29, 3.909, 16.725], [9.293, 9.053, 16.317], [7.269, 7.056, 16.105], [9.912, 7.88, 15.499], [6.212, 1.994, 13.536], [10.394, 2.192, 14.956], [3.19, 1.258, 14.0], [3.829, 9.205, 13.415], [3.467, 8.744, 17.929], [4.029, 10.56, 14.568], [4.251, 4.852, 11.434], [0.644, 6.912, 14.909], [10.462, 5.302, 14.587], [4.657, 9.231, 16.939], [6.32, 1.841, 18.095], [9.241, -0.072, 15.738], [6.232, 1.547, 11.791], [6.238, 3.864, 19.817], [5.744, 0.526, 14.405], [3.276, 5.525, 18.097], [4.949, 3.868, 15.759], [1.575, 3.965, 11.979], [8.941, 0.122, 19.87]]}, "run_times": ["melt and quench of 2 cells with the learned potential PET-MAD, 64 runs (169 atoms): 3,076 to 5,686 s each on 4 vCPUs (AMD EPYC, Intel Xeon).", "r²SCAN relaxation, 127 runs (169 atoms): 107 to 1,197 s each on 16 vCPUs (AMD EPYC, Intel Xeon).", "HSE06 single point, 4 runs (169 atoms): 589 to 665 s each on 16 vCPUs (AMD EPYC)."]}